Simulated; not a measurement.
{"formula": "Fe2ScF9", "space_group": "P-3m1", "property": "lattice thermal conductivity", "of": {"temperature_K": 300}, "method": {"name": "harmonic phonons by finite displacements in r²SCAN+U", "program": "Our DFT code for the forces and phonopy 4.13 for the interpolation, with our own scripts for the force constants and sums", "known_error": "In our tests of r²SCAN, 11 of 136 crystals with a measured structure had an imaginary mode, and in 7 crystals whose lowest mode was at 20i to 73i cm⁻¹, VASP's lay within 9 cm⁻¹ of it."}, "notes": ["The remaining notes are on the crystal's structure and ground state.", "In our tests on five chlorides and bromides, the gap in r²SCAN with a U was up to 1.5 eV too narrow. We have tested no fluoride, whose gap may be several eV too narrow.", "r²SCAN+U can choose the wrong magnetic order, or give one to a crystal that really has none."], "caution": "Some of these results are doubtful; see the notes after them.", "values": {"conductivity_W_per_m_K": null}, "structure": {"cell": {"a": 5.535, "c": 6.786}, "sites": [["Fe", "2d", "1/3", "2/3", 0.3394], ["Sc", "1a", 0, 0, 0], ["F", "3f", 0.5, 0, 0.5], ["F", "6i", 0.1702, 0.8298, 0.1729]], "relaxed_in": "r²SCAN+U (U = 2.5 eV on Fe)", "starting_structure": "a calculated one, made by putting other elements into a structure from the Materials Project or the Crystallography Open Database and relaxing it with the learned potential PET-OMat"}, "ground_state": {"method": "r²SCAN+U", "program": "our DFT code", "energy_above_hull_meV_per_atom": 12, "magnetic_order": "antiferromagnetic"}, "notes_on_the_results": {"notes": ["No conductivity was calculated, since the Boltzmann equation needs every phonon to be real.", "There are imaginary modes at 2 of the 4 wavevectors that were calculated. The lowest calculated mode is 40i cm⁻¹ at A. It has 100% of its kinetic energy on F, and moves the atoms mostly perpendicular to c. F moves furthest. So the crystal would distort at 0 K, unless zero-point motion prevents it. Heat can make such a structure stable, which harmonic phonons can't show."]}, "run_times": {"this_property": ["Our DFT code, r²SCAN+U single point, 13 runs (12 atoms, 4×4×4 k-mesh, spin-polarised): 21 to 29 s each on 4 vCPUs (AMD EPYC), summing to 5.6 min.", "Our DFT code, r²SCAN+U single point, 28 runs (24 atoms, 32 k-points, spin-polarised): 14 to 21 s each on 16 vCPUs (AMD EPYC), summing to 8.1 min.", "Our DFT code, PBEsol+U single point, 2 runs (12 atoms, spin-polarised): 11 s (4×4×4 k-mesh) and 23 s (288 k-points) on 4 vCPUs (AMD EPYC).", "Our DFT code, PBEsol+U relaxation (12 atoms, 4×4×4 k-mesh, spin-polarised, 5 steps): 14 s on 4 vCPUs (AMD EPYC).", "Our DFT code, PBEsol+U single point with band energies, 2 runs (12 atoms, 288 k-points, spin-polarised): 23 s (bands at 7 k-points) and 32 s (bands at 38 k-points) on 4 vCPUs (AMD EPYC).", "Our DFT code, PBEsol+U DFPT permittivity and Born charges with their ground state (12 atoms, 4×4×4 k-mesh, further k-points of its own for the field's response, spin-polarised): 18 s on 16 vCPUs (AMD EPYC).", "phonopy, phonon spectrum and thermal properties from given force constants (12 atoms): 4 s on 4 vCPUs (AMD EPYC).", "phonopy, phonon density of states from given force constants (12 atoms): 3 s on 4 vCPUs (AMD EPYC).", "Together these used 2.7 vCPU-hours."]}}